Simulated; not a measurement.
{"formula": "P4O10", "space_group": "R3c", "property": "relaxed structure and ground state", "method": {"name": "optB88-vdW", "program": "VASP 6.6.1", "in_general": "The crystal is relaxed with density functional theory in VASP, a plane-wave PAW code, using optB88-vdW, a nonlocal van der Waals functional, with spin. DFT starts from a learned potential's guess (PET-MAD or PET-OMat) where that lies near the starting structure, and from the starting structure too where the guess goes far. A few collinear magnetic orders are tried wherever a moment survives, and the relaxation keeps the starting symmetry unless such an order lowers it. All this is at 0 K, for perfectly ordered crystals, without zero-point energy, spin–orbit coupling or a Hubbard U. VASP gives the energies, forces and stresses, and our own optimiser moves the atoms and the cell, with the stress corrected for the finite cutoff."}, "notes": ["Its formula, as written here, counts as 2 formula units."], "structure": {"cell": {"a": 10.009, "c": 13.536}, "sites": [["P", "6a", 0, 0, 0], ["P", "18b", 0.0032, 0.1649, 0.1713], ["O", "6a", 0, 0, 0.393], ["O", "18b", 0.0053, 0.148, 0.0524], ["O", "18b", 0.0056, 0.3026, 0.2072], ["O", "18b", 0.147, 0.003, 0.7042]], "relaxed_in": "optB88-vdW", "starting_structure": "a measured one from the Crystallography Open Database", "before_relaxation": {"space_group": "R3c", "cell": {"a": 10.229, "c": 13.526}, "sites": [["P", "6a", 0, 0, 0], ["P", "18b", 0.0152, 0.1641, 0.1688], ["O", "6a", 0, 0, 0.3883], ["O", "18b", 0.0169, 0.1468, 0.0515], ["O", "18b", 0.0275, 0.2974, 0.207], ["O", "18b", 0.1417, 0.0169, 0.7004]]}}, "values": {"volume_Å3_per_atom": 13.98, "density_g_per_cm3": 2.41, "formation_energy_eV_per_atom": -2.002, "band_gap_eV": 5.48, "least_direct_gap_eV": 5.52, "magnetic_order": "none"}, "measured": ["Measured at an unlisted temperature: a = 10.229 Å and c = 13.526 Å (Cruickshank, Acta Crystallographica 17, 677, 1964; COD 2310555). The relaxed volume is 4.2% smaller. In the measured cell, the relaxed fractional coordinates put every atom within 0.26 Å of its measured place. One P atom's 4 nearest O in the measured crystal lie at a mean of 1.53 Å, and in the relaxed one the same atoms lie at a mean of 1.58 Å. Either the calculation or the measurement may be at fault, since published coordinates are often much less sure than the cell."], "notes_on_the_results": {"notes": ["Relaxed P₄O₁₀ (its formula unit is taken as P₂O₅): space group R3c, 28 atoms in the primitive cell, 13.98 Å³ per atom, 2.41 g/cm³", "Neighbours: P1 has 4 O (1 at 1.45 and 3 at 1.62 Å). P2 has 4 O (1 at 1.45, 1 at 1.61 and 2 at 1.62 Å). O1 has 1 P at 1.45 Å. O2 has 2 P at 1.62 Å (122° apart). O3 has 1 P at 1.45 Å. O4 has 2 P at 1.61 and 1.62 Å (122° apart).", "The strongest bonds, judged by their lengths, form separate P₄O₁₀ groups, and the shortest contact between those is O–O at 2.94 Å.", "DFT ends in this structure both from the starting structure and from a learned potential's guess.", "Formation energy: −2.002 eV per atom, from black P (space group Cmce; measured enthalpies usually start from red P or else from white P, which lies higher) and O₂ molecules.", "Magnetism: no moments survive from a start with parallel spins.", "Band gap (optB88-vdW): 5.48 eV, indirect, from a point near k = (0.33, 0.33, 0) to Γ. The least direct gap is 5.52 eV, at Γ. Here k is in the reciprocal axes of the conventional cell."]}, "run_times": {"this_calculation": ["VASP, optB88-vdW single point, 2 runs (28 atoms, 3×3×3 k-mesh, spin-polarised, light settings): 68 to 89 s each on 32 vCPUs.", "The learned potential PET-OMat, finite-difference Hessian to precondition DFT's relaxation, 3 runs (28 atoms): 9 to 10 s each on 4 vCPUs (Intel Xeon), summing to 28 s.", "VASP, optB88-vdW relaxation, 3 runs (28 atoms): from 3.7 min (54 k-points, 4 steps) to 8.2 min (3×3×3 k-mesh, 10 steps) on 32 vCPUs, summing to 17 min.", "VASP, optB88-vdW single point with band energies (28 atoms, 32 k-points, bands at 53 k-points): 2.6 min on 32 vCPUs (Intel Xeon).", "Together these used 12 vCPU-hours."]}}